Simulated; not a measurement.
{"formula": "NaGe3P3", "space_group": "Pmc2_1", "property": "spin–orbit splittings at the band edges", "method": {"name": "r²SCAN with spin–orbit coupling", "program": "dft", "known_error": "In our tests on 11 semiconductors with no atom heavier than tellurium, r²SCAN's split-off energies were typically 5% under the measured ones (in Carrier and Wei, arXiv:cond-mat/0403409), while its gaps are usually too narrow, and its spin splittings have had only one test against measurement (Sakano et al., arXiv:1205.3005)."}, "notes": ["The bands, and so the gap, were made self-consistent with spin–orbit coupling, with no atom moved.", "Coordinates of k are in the reciprocal axes of the conventional cell.", "The remaining notes are on the crystal's structure and ground state.", "The gap in r²SCAN is typically 20 to 30% too narrow, by our tests."], "values": {"r²SCAN_gap_without_the_coupling_eV": 1.39, "r²SCAN_gap_with_the_coupling_eV": 1.39, "valence_top_at": "zone-boundary point k = (0, 0.5, 0)", "conduction_bottom_at": "zone-boundary point k = (0.5, 0, 0)", "valence_spin_splitting_meV": 0, "valence_spin_splitting_coefficient_α_eV_Å": "under 0.05", "conduction_spin_splitting_meV": 0, "conduction_spin_splitting_coefficient_α_eV_Å": "under 0.05"}, "measured": ["Measured: optical gap 2.06 eV (at an unstated temperature, by diffuse reflectance)."], "structure": {"cell": {"a": 3.63, "b": 8.412, "c": 10.444}, "sites": [["Na", "2a", 0, 0.1345, 0], ["Ge", "2a", 0, 0.2053, 0.2854], ["Ge", "2a", 0, 0.502, 0.8508], ["Ge", "2b", 0.5, 0.317, 0.5853], ["P", "2a", 0, 0.2725, 0.7209], ["P", "2b", 0.5, 0.129, 0.4226], ["P", "2b", 0.5, 0.434, 0.9875]], "relaxed_in": "r²SCAN", "starting_structure": "a measured one from the Crystallography Open Database"}, "ground_state": {"method": "r²SCAN", "program": "dft", "energy_above_hull_meV_per_atom": 0, "magnetic_order": "none"}, "notes_on_the_results": {"notes": ["Without the coupling, neither edge is a threefold level that lies clear of the other bands, so no split-off energy is given.", "Spins at the valence edge: the band's two branches lie within 1 meV of each other. Near the zone-boundary point k = (0, 0.5, 0) they have no splitting that is linear in k, or one with a coefficient under 0.05 eV Å. The fit gives about 0.010, which is too small to be resolved here.", "Spins at the conduction edge: the band's two branches lie within 1 meV of each other. Near the zone-boundary point k = (0.5, 0, 0) they have no splitting that is linear in k, or one with a coefficient under 0.05 eV Å. The fit gives about 0.015, which is too small to be resolved here."]}, "run_times": {"this_property": ["r²SCAN+SOC single point with band energies (14 atoms, 32 k-points, with a search for the band edges over many further k-points): 78 s on 16 vCPUs (Intel Xeon)."]}}